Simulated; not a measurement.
{"formula": "Mg3WO6", "space_group": "R-3", "property": "band gap under pressure", "method": {"name": "r²SCAN, from cells of slightly less and more volume with the shape and atoms relaxed, at 0 K", "program": "dft", "known_error": "In our tests of r²SCAN on nine mostly stiff crystals without moments, the gap's dE/d ln V was on average 1.0 eV from the measured one and its dE/dP 7 meV per GPa, though a soft crystal's error per GPa can be many times that."}, "notes": ["The slopes leave out spin–orbit coupling, which can change them.", "The remaining notes are on the crystal's structure and ground state.", "In a wide-gap oxide of Ti, V, Nb, Ta, Mo or W, the gap in r²SCAN is typically 0 to 15% below the measured edge of absorption, by our tests.", "With spin–orbit coupling a gap in r²SCAN is usually too narrow, so it needn't be nearer the real one than the gap without."], "structure": {"cell": {"a": 8.619, "c": 10.155}, "sites": [["Mg", "18f", 0.0423, 0.2698, 0.2075], ["W", "3a", 0, 0, 0], ["W", "3b", 0, 0, 0.5], ["O", "18f", 0.0211, 0.1862, 0.8859], ["O", "18f", 0.0248, 0.1979, 0.3974]], "relaxed_in": "r²SCAN", "starting_structure": "a calculated one from the Alexandria database"}, "values": {"gap_slope_with_pressure_meV_per_GPa": 13.0, "gap_slope_with_log_volume_eV": -1.9, "least_direct_gap_slope_with_log_volume_eV": -2.21, "hydrostatic_bulk_modulus_GPa": 146}, "ground_state": {"method": "r²SCAN", "program": "dft", "energy_above_hull_meV_per_atom": 33, "band_gap_eV": 3.76, "band_gap_with_spin_orbit_eV": 3.66, "magnetic_order": "none"}, "notes_on_the_results": {"notes": ["With 2% less and more volume (steps of 0.02 in ln V), and the shape and atoms relaxed, the pressure changes by +3.05 and −2.79 GPa, which is a bulk modulus of 146 GPa. Each 1% of volume changes a by 0.30% and c by 0.41%.", "The r²SCAN gap changes by +39 meV when squeezed and by −37 meV when stretched, so dE/d ln V is −1.90 eV and dE/dP is 13.0 meV per GPa.", "The least direct gap changes by +45 meV when squeezed and by −44 meV when stretched, so its dE/d ln V is −2.21 eV and its dE/dP is 15.2 meV per GPa."]}, "run_times": {"this_property": ["r²SCAN relaxation in a fixed cell, 5 runs (20 atoms, 196 k-points): from 8 s (3 steps) to 14 s (4 steps) on 16 vCPUs (AMD EPYC), summing to 53 s.", "r²SCAN single point with band energies, 3 runs (20 atoms, 54 k-points, bands at 36 k-points): 12 to 13 s each on 4 vCPUs (AMD EPYC), summing to 38 s.", "Together these used 17 vCPU-minutes."]}}